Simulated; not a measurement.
{"material": "amorphous Hf₅₁Si₃₃Mg₁₆ oxide", "family": "amorphous high-κ oxides", "design": {"base": "Hf", "second": "Si", "second_percent": 33, "third": "Mg", "third_percent": 16, "fourth": null, "fourth_percent": 0, "nitrogen": 0}, "nominal_atomic_percent": {"Hf": 17.96, "Mg": 5.63, "O": 64.79, "Si": 11.62}, "method": "One cell of this glass, which learned potentials quenched from the melt and DFT then relaxed. One cell's values scatter about the glass's. Springs kept the hot anions from pairing. So fast a quench leaves more disorder than a real glass has, and the composition may really crystallise or unmix. VASP then calculated the cells in r²SCAN+rVV10 at one k-point, without spin. A cell counts as relaxed if no force is over 0.15 eV/Å. A learned potential proposes how the ions follow a strain or a field, and directions in which it slides are pinned. That can leave one cell's modulus a fifth too high. The moduli are Voigt's averages, an upper bound. Neighbours are counted within 1.32 times the cation's usual distance to its three nearest anions, and their means are over the cations. The mean bond length averages each kind of bond's median. The formation energy is from the elements' crystals and molecules, whose runs had their own cutoff and k-meshes, with no correction. The electrons' responses are plain r²SCAN's. The spectrum is of independent electrons on a finer mesh, with the empty bands raised by HSE06's shift. Tauc's line is fitted where α is 30,000 to 200,000 per cm, and no gap is given where it ends well below the cells' lowest transitions. The index is at 633 nm, from ε∞ in a finite field, with that spectrum's dispersion.", "check_against_measurements": {"summary": "Against measurements on dense films and bulk glasses of oxides and oxynitrides, this method's mean error, and its root-mean-square error in a change, were: density 1% low and 5% (45 cases); Young's modulus 18% low and 21% (29 cases); index 1% high and 3% (34 cases); dielectric constant κ 3% low and 37% (76 cases); Tauc gap 13% low and 23% (31 cases, and 1 with no value). Over amorphous materials of all sorts, they were 1% high and 2% for 50 bond lengths, and 1% high and 13% for 53 coordination numbers. No formation energy or thermal conductivity was compared.", "properties": {"density": {"bar": "met", "least_change_taken_as_resolved": "12%"}, "Young's modulus": {"bar": "missed, with an error in a change of 21% (23% among films), against a bar of 11% and 64% for predicting no change", "least_change_taken_as_resolved": "26%"}, "refractive index": {"bar": "missed, with an error in a change of 4.1% among films, against a bar of 3.5% and 19% for predicting no change", "least_change_taken_as_resolved": "7%"}, "dielectric constant κ": {"bar": "missed, with an error in a change of 37% (45% among films), against a bar of 15% and 90% for predicting no change", "least_change_taken_as_resolved": "57%"}, "Tauc gap": {"bar": "missed, with an error in a change of 23%, against a bar of 9% and 39% for predicting no change", "least_change_taken_as_resolved": "26%"}, "mean bond length": {"bar": "missed, with an error in a change of 2.7% among films, against a bar of 2% and 22% for predicting no change", "least_change_taken_as_resolved": "4%"}, "mean coordination number": {"bar": "missed, with an error in a change of 13% (15% among films), against a bar of 10% and 69% for predicting no change", "least_change_taken_as_resolved": "17%"}}}, "atoms_in_the_cell": {"Hf": 18, "Mg": 6, "O": 66, "Si": 12}, "density_g_per_cm3": 6.234, "youngs_modulus_gpa": 109.284, "mean_coordination": 5.361, "mean_bond_length_angstrom": 1.983, "formation_energy_ev_per_atom": -3.346, "static_dielectric_constant": 11.403, "refractive_index": 1.847, "tauc_gap_ev": 5.626, "bulk_modulus_gpa": 69.47, "shear_modulus_gpa": 44.144, "electronic_dielectric_constant": 3.336, "hse06_gap_between_levels_at_gamma_ev": 5.682, "failures": [], "structure_from_the_learned_potential": {"cubic_cell_side_angstrom": 10.857, "positions_angstrom": {"Hf": [[8.645, 7.677, 7.721], [8.136, 4.861, 2.137], [3.819, 4.702, 10.334], [5.314, 6.252, 2.83], [5.09, 3.434, 4.589], [10.749, 9.953, 7.0], [2.342, 5.075, 5.166], [2.72, 0.954, 5.87], [8.385, 2.17, 4.811], [0.088, 3.764, 3.179], [2.355, 6.558, 1.932], [4.967, 9.028, 4.929], [2.952, 9.633, 2.484], [0.896, 6.391, 8.173], [2.724, 3.471, 7.787], [6.956, 10.414, 9.828], [0.657, 3.868, 10.77], [10.5, 9.318, 1.483]], "Mg": [[4.196, 1.419, 9.301], [5.926, 2.489, 1.988], [5.825, 4.506, 7.833], [6.308, 6.947, 10.429], [8.341, 2.454, 8.213], [3.832, 6.555, 7.7]], "O": [[10.211, 8.197, 10.742], [2.393, 3.103, 10.001], [10.478, 0.276, 8.478], [8.349, 1.018, 9.667], [2.907, 0.591, 1.581], [7.103, 9.077, 3.837], [6.894, 5.299, 0.451], [5.079, 0.214, 10.699], [4.11, 8.455, 6.833], [4.136, 2.489, 2.903], [7.205, 3.717, 9.14], [3.328, 10.201, 4.615], [10.399, 0.128, 0.368], [1.36, 8.277, 1.827], [0.285, 4.384, 5.178], [7.352, 1.717, 6.59], [10.285, 1.837, 3.566], [5.48, 7.003, 4.845], [5.817, 0.621, 8.306], [1.925, 9.912, 6.96], [6.262, 7.686, 1.701], [3.492, 10.052, 9.052], [10.583, 5.671, 9.928], [3.517, 8.929, 0.67], [9.458, 8.988, 3.106], [5.638, 8.735, 9.907], [9.065, 6.436, 1.297], [8.266, 6.878, 9.57], [5.241, 3.276, 0.206], [4.504, 3.31, 8.648], [7.528, 6.171, 3.78], [2.523, 3.047, 5.712], [9.878, 5.871, 7.097], [7.947, 9.361, 8.452], [0.695, 4.167, 7.711], [7.3, 6.811, 6.593], [9.211, 8.943, 5.835], [0.849, 10.365, 2.952], [4.214, 5.932, 1.167], [10.375, 2.495, 9.842], [6.049, 10.272, 5.949], [7.634, 3.031, 1.031], [9.277, 3.195, 6.575], [6.452, 4.563, 5.725], [4.778, 1.68, 5.937], [5.113, 5.892, 9.163], [1.557, 2.956, 1.784], [7.334, 9.989, 1.069], [8.955, 3.883, 3.744], [2.584, 5.343, 8.773], [1.954, 1.593, 3.834], [1.407, 5.42, 3.256], [2.373, 7.8, 8.622], [3.952, 4.845, 6.577], [3.603, 7.678, 3.198], [10.135, 4.164, 1.453], [6.63, 2.191, 3.933], [0.558, 0.449, 5.509], [1.803, 6.508, 6.366], [1.966, 5.372, 0.407], [3.927, 5.017, 3.924], [10.65, 8.192, 7.924], [6.083, 4.37, 2.867], [5.094, 9.819, 2.805], [8.697, 0.223, 4.595], [2.738, 1.437, 7.765]], "Si": [[9.518, 6.743, 10.645], [8.619, 9.492, 4.382], [6.517, 9.203, 2.224], [10.357, 4.387, 6.611], [4.359, 9.631, 10.386], [6.006, 0.829, 6.709], [9.976, 0.929, 9.901], [6.825, 6.104, 5.244], [6.78, 3.786, 10.701], [0.535, 0.734, 3.913], [2.98, 9.067, 7.857], [2.712, 1.95, 2.376]]}}, "structure_relaxed_by_dft": {"cubic_cell_side_angstrom": 10.817, "positions_angstrom": {"Hf": [[8.605, 7.642, 7.685], [8.134, 4.842, 2.132], [3.82, 4.685, 10.29], [5.31, 6.206, 2.81], [5.039, 3.397, 4.566], [10.682, 9.921, 6.97], [2.337, 5.099, 5.129], [2.7, 0.954, 5.826], [8.348, 2.166, 4.79], [0.104, 3.745, 3.16], [2.36, 6.548, 1.898], [4.947, 8.982, 4.902], [2.912, 9.591, 2.493], [0.904, 6.384, 8.141], [2.739, 3.467, 7.733], [6.915, 10.383, 9.776], [0.661, 3.861, 10.713], [10.44, 9.289, 1.479]], "Mg": [[4.144, 1.424, 9.298], [5.919, 2.435, 1.983], [5.843, 4.501, 7.804], [6.286, 6.931, 10.412], [8.341, 2.443, 8.187], [3.844, 6.548, 7.684]], "O": [[10.173, 8.2, 10.674], [2.408, 3.073, 9.953], [10.438, 0.281, 8.455], [8.312, 1.017, 9.655], [2.859, 0.567, 1.553], [7.054, 9.045, 3.836], [6.876, 5.281, 0.469], [5.05, 0.212, 10.691], [4.091, 8.446, 6.819], [4.111, 2.464, 2.871], [7.21, 3.709, 9.11], [3.304, 10.174, 4.589], [10.387, 0.163, 0.392], [1.332, 8.245, 1.822], [0.314, 4.355, 5.155], [7.337, 1.706, 6.579], [10.2, 1.824, 3.519], [5.455, 6.963, 4.838], [5.78, 0.624, 8.293], [1.89, 9.874, 6.936], [6.241, 7.662, 1.69], [3.454, 10.033, 9.043], [10.548, 5.666, 9.889], [3.493, 8.856, 0.685], [9.409, 8.931, 3.103], [5.609, 8.702, 9.866], [9.047, 6.442, 1.306], [8.225, 6.862, 9.542], [5.234, 3.253, 0.203], [4.514, 3.301, 8.6], [7.501, 6.142, 3.773], [2.575, 3.053, 5.644], [9.84, 5.848, 7.06], [7.918, 9.342, 8.402], [0.716, 4.158, 7.677], [7.234, 6.721, 6.62], [9.153, 8.851, 5.823], [0.825, 10.313, 2.964], [4.213, 5.908, 1.15], [10.321, 2.51, 9.771], [6.023, 10.217, 5.943], [7.626, 3.008, 1.04], [9.265, 3.166, 6.543], [6.427, 4.5, 5.688], [4.767, 1.665, 5.917], [5.114, 5.87, 9.138], [1.544, 2.948, 1.735], [7.328, 9.969, 1.071], [8.939, 3.886, 3.752], [2.593, 5.329, 8.73], [1.9, 1.616, 3.796], [1.412, 5.399, 3.22], [2.369, 7.774, 8.615], [3.937, 4.863, 6.54], [3.589, 7.642, 3.202], [10.105, 4.165, 1.437], [6.596, 2.138, 3.921], [0.54, 0.484, 5.502], [1.784, 6.526, 6.33], [1.967, 5.354, 0.382], [3.918, 4.995, 3.881], [10.606, 8.165, 7.897], [6.069, 4.325, 2.861], [5.061, 9.792, 2.79], [8.693, 0.202, 4.634], [2.734, 1.431, 7.719]], "Si": [[9.485, 6.74, 10.604], [8.577, 9.435, 4.383], [6.488, 9.18, 2.213], [10.331, 4.369, 6.581], [4.329, 9.588, 10.371], [5.987, 0.82, 6.694], [9.941, 0.939, 9.879], [6.794, 6.054, 5.236], [6.774, 3.766, 10.669], [0.49, 0.735, 3.901], [2.953, 9.049, 7.841], [2.685, 1.936, 2.34]]}}, "run_times": ["melt and quench on the learned potential PET-MAD-S 1.6 (with VASP's single points, to correct its pressure), 6 runs (97 to 102 atoms): 8,172 to 12,163 s each on 4 vCPUs (AMD EPYC).", "r²SCAN+rVV10 relaxation in VASP, 6 runs (97 to 102 atoms): 235 to 542 s each on 16 vCPUs (AMD EPYC, Intel Xeon).", "r²SCAN response to a field in VASP, 4 runs (99 to 102 atoms): 866 to 2,011 s each on 16 vCPUs (AMD EPYC, Intel Xeon).", "r²SCAN+rVV10 force constants in VASP, 4 runs (99 to 102 atoms): 450 to 1,008 s each on 16 vCPUs (AMD EPYC, Intel Xeon).", "r²SCAN+rVV10 elastic constants in VASP, 6 runs (97 to 102 atoms): 640 to 1,887 s each on 16 vCPUs (AMD EPYC, Intel Xeon).", "HSE06 levels in VASP, 4 runs (99 to 102 atoms): 124 to 313 s each on 16 vCPUs (AMD EPYC, Intel Xeon).", "r²SCAN optical spectrum in VASP, 4 runs (99 to 102 atoms): 549 to 1,343 s each on 16 vCPUs (AMD EPYC, Intel Xeon)."]}